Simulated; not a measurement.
{"formula": "TlVO3", "space_group": "Pbcm", "property": "infrared spectrum", "method": {"name": "r²SCAN, from the harmonic vibrations at Γ and the Born charges", "program": "dft", "known_error": "In our tests of r²SCAN on 200 measured infrared and Raman lines of 41 crystals, half of the frequencies were within 1.6% and nine in ten within 7%, soft ones worst, but no intensity was compared with a measurement."}, "notes": ["By symmetry, the optical modes are 9Ag + 10B1g + 6B2g + 5B3g, seen in Raman spectra alone; 5B1u + 9B2u + 8B3u, seen in infrared spectra alone; and 5Au, seen in neither.", "Only a few kinds of bond are examined in naming a mode's motion, so it may also stretch others.", "The lines are at their harmonic, transverse frequencies. Stability away from Γ wasn't calculated. Intensities are areas, averaged over directions and for a mole of the formula as it's written. A relative one has the largest as 100, and is null where symmetry forbids the line. Brackets give the direction of the field that is absorbed. Only the main shares of the kinetic energy are given.", "The values leave out spin–orbit coupling.", "The remaining notes are on the crystal's structure and ground state.", "In our tests on thirteen oxides of pentavalent V, the gap in r²SCAN was from 13% narrower than the measured one to 30% wider, and more often wider."], "caution": "Some of these results are doubtful; see the notes after them.", "structure": {"cell": {"a": 5.226, "b": 11.092, "c": 5.749}, "sites": [["Tl", "4d", 0.0662, 0.0968, 0.25], ["V", "4d", 0.4658, 0.8342, 0.25], ["O", "4c", 0.4255, 0.25, 0], ["O", "4d", 0.1507, 0.8445, 0.25], ["O", "4d", 0.4116, 0.4697, 0.25]], "relaxed_in": "r²SCAN", "starting_structure": "a calculated one from the Materials Project"}, "values": {"infrared_active_lines": 22, "strongest_line_cm-1": 680, "its_intensity_km_per_mol": 1578, "total_intensity_km_per_mol": 4111, "highest_polar_longitudinal_frequency_cm-1": 982, "lines": [{"frequency_cm-1": 25, "symmetry": "Au", "relative_intensity": null, "raman_active": false, "kinetic_energy": "Tl 100%"}, {"frequency_cm-1": 27, "symmetry": "B1u (∥ c)", "relative_intensity": 2, "raman_active": false, "kinetic_energy": "O 40%, Tl 31%, V 29%"}, {"frequency_cm-1": 30, "symmetry": "Ag", "relative_intensity": null, "raman_active": true, "kinetic_energy": "Tl 92%"}, {"frequency_cm-1": 31, "symmetry": "B1g", "relative_intensity": null, "raman_active": true, "kinetic_energy": "Tl 97%"}, {"frequency_cm-1": 32, "symmetry": "B2g", "relative_intensity": null, "raman_active": true, "kinetic_energy": "Tl 71%, V 15%"}, {"frequency_cm-1": 40, "symmetry": "B2u (∥ b)", "relative_intensity": 0, "raman_active": false, "kinetic_energy": "Tl 98%"}, {"frequency_cm-1": 45, "symmetry": "B3g", "relative_intensity": null, "raman_active": true, "kinetic_energy": "Tl 100%"}, {"frequency_cm-1": 48, "symmetry": "Ag", "relative_intensity": null, "raman_active": true, "kinetic_energy": "Tl 85%"}, {"frequency_cm-1": 56, "symmetry": "B2g", "relative_intensity": null, "raman_active": true, "kinetic_energy": "V 36%, O 35%, Tl 28%"}, {"frequency_cm-1": 57, "symmetry": "B1g", "relative_intensity": null, "raman_active": true, "kinetic_energy": "Tl 98%"}, {"frequency_cm-1": 60, "symmetry": "B3u (∥ a)", "relative_intensity": 2, "raman_active": false, "kinetic_energy": "Tl 77%"}, {"frequency_cm-1": 68, "symmetry": "B2u (∥ b)", "relative_intensity": 6, "raman_active": false, "kinetic_energy": "O 37%, Tl 32%, V 31%"}, {"frequency_cm-1": 78, "symmetry": "B3u (∥ a)", "relative_intensity": 3, "raman_active": false, "kinetic_energy": "Tl 53%, O 26%, V 21%"}, {"frequency_cm-1": 79, "symmetry": "B3g", "relative_intensity": null, "raman_active": true, "kinetic_energy": "O 90%"}, {"frequency_cm-1": 83, "symmetry": "Ag", "relative_intensity": null, "raman_active": true, "kinetic_energy": "O 43%, V 38%, Tl 18%"}, {"frequency_cm-1": 84, "symmetry": "B1g", "relative_intensity": null, "raman_active": true, "kinetic_energy": "O 59%, V 37%"}, {"frequency_cm-1": 85, "symmetry": "B2u (∥ b)", "relative_intensity": 0, "raman_active": false, "kinetic_energy": "O 74%, V 24%"}, {"frequency_cm-1": 88, "symmetry": "Au", "relative_intensity": null, "raman_active": false, "kinetic_energy": "O 90%"}, {"frequency_cm-1": 94, "symmetry": "Ag", "relative_intensity": null, "raman_active": true, "kinetic_energy": "O 86%"}, {"frequency_cm-1": 98, "symmetry": "B1u (∥ c)", "relative_intensity": 0, "raman_active": false, "kinetic_energy": "O 94%"}, {"frequency_cm-1": 111, "symmetry": "B1g", "relative_intensity": null, "raman_active": true, "kinetic_energy": "O 56%, V 44%"}, {"frequency_cm-1": 141, "symmetry": "B2g", "relative_intensity": null, "raman_active": true, "kinetic_energy": "O 98%"}, {"frequency_cm-1": 151, "symmetry": "B3u (∥ a)", "relative_intensity": 0, "raman_active": false, "kinetic_energy": "O 86%"}, {"frequency_cm-1": 168, "symmetry": "Au", "relative_intensity": null, "raman_active": false, "kinetic_energy": "O 98%"}, {"frequency_cm-1": 205, "symmetry": "B1u (∥ c)", "relative_intensity": 0, "raman_active": false, "kinetic_energy": "O 97%"}, {"frequency_cm-1": 209, "symmetry": "B2g", "relative_intensity": null, "raman_active": true, "kinetic_energy": "O 93%"}, {"frequency_cm-1": 216, "symmetry": "B2u (∥ b)", "relative_intensity": 0, "raman_active": false, "kinetic_energy": "O 64%, V 36%"}, {"frequency_cm-1": 227, "symmetry": "B1g", "relative_intensity": null, "raman_active": true, "kinetic_energy": "O 67%, V 32%"}, {"frequency_cm-1": 233, "symmetry": "B3u (∥ a)", "relative_intensity": 0, "raman_active": false, "kinetic_energy": "O 56%, V 43%"}, {"frequency_cm-1": 237, "symmetry": "Ag", "relative_intensity": null, "raman_active": true, "kinetic_energy": "O 61%, V 39%"}, {"frequency_cm-1": 240, "symmetry": "B3g", "relative_intensity": null, "raman_active": true, "kinetic_energy": "O 96%"}, {"frequency_cm-1": 310, "symmetry": "B1u (∥ c)", "relative_intensity": 5, "raman_active": false, "kinetic_energy": "O 73%, V 27%"}, {"frequency_cm-1": 320, "symmetry": "Au", "relative_intensity": null, "raman_active": false, "kinetic_energy": "O 88%"}, {"frequency_cm-1": 322, "symmetry": "B3g", "relative_intensity": null, "raman_active": true, "kinetic_energy": "O 90%"}, {"frequency_cm-1": 323, "symmetry": "B1g", "relative_intensity": null, "raman_active": true, "kinetic_energy": "O 96%"}, {"frequency_cm-1": 331, "symmetry": "B2u (∥ b)", "relative_intensity": 1, "raman_active": false, "kinetic_energy": "O 92%"}, {"frequency_cm-1": 338, "symmetry": "B2g", "relative_intensity": null, "raman_active": true, "kinetic_energy": "O 80%, V 20%"}, {"frequency_cm-1": 348, "symmetry": "Ag", "relative_intensity": null, "raman_active": true, "kinetic_energy": "O 93%"}, {"frequency_cm-1": 356, "symmetry": "B3u (∥ a)", "relative_intensity": 0, "raman_active": false, "kinetic_energy": "O 95%"}, {"frequency_cm-1": 372, "symmetry": "B2u (∥ b)", "relative_intensity": 2, "raman_active": false, "kinetic_energy": "O 78%, V 22%"}, {"frequency_cm-1": 373, "symmetry": "B1g", "relative_intensity": null, "raman_active": true, "kinetic_energy": "O 84%, V 16%"}, {"frequency_cm-1": 481, "symmetry": "B3u (∥ a)", "relative_intensity": 4, "raman_active": false, "kinetic_energy": "O 61%, V 39%"}, {"frequency_cm-1": 484, "symmetry": "Ag", "relative_intensity": null, "raman_active": true, "kinetic_energy": "O 61%, V 39%"}, {"frequency_cm-1": 523, "symmetry": "Au", "relative_intensity": null, "raman_active": false, "kinetic_energy": "V 76%, O 24%"}, {"frequency_cm-1": 527, "symmetry": "B3g", "relative_intensity": null, "raman_active": true, "kinetic_energy": "V 76%, O 24%"}, {"frequency_cm-1": 680, "symmetry": "B2g", "relative_intensity": null, "raman_active": true, "kinetic_energy": "O 80%, V 20%", "motion": "stretches V–O"}, {"frequency_cm-1": 680, "symmetry": "B1u (∥ c)", "relative_intensity": 100, "raman_active": false, "kinetic_energy": "O 80%, V 20%", "motion": "stretches V–O"}, {"frequency_cm-1": 831, "symmetry": "B2u (∥ b)", "relative_intensity": 49, "raman_active": false, "kinetic_energy": "O 76%, V 24%", "motion": "stretches V–O"}, {"frequency_cm-1": 854, "symmetry": "B1g", "relative_intensity": null, "raman_active": true, "kinetic_energy": "O 72%, V 27%", "motion": "stretches V–O"}, {"frequency_cm-1": 894, "symmetry": "B2u (∥ b)", "relative_intensity": 12, "raman_active": false, "kinetic_energy": "O 70%, V 30%", "motion": "stretches V–O"}, {"frequency_cm-1": 897, "symmetry": "B3u (∥ a)", "relative_intensity": 60, "raman_active": false, "kinetic_energy": "O 68%, V 32%", "motion": "stretches V–O"}, {"frequency_cm-1": 907, "symmetry": "Ag", "relative_intensity": null, "raman_active": true, "kinetic_energy": "O 68%, V 32%", "motion": "stretches V–O"}, {"frequency_cm-1": 913, "symmetry": "B1g", "relative_intensity": null, "raman_active": true, "kinetic_energy": "O 90%", "motion": "stretches V–O"}, {"frequency_cm-1": 933, "symmetry": "B2u (∥ b)", "relative_intensity": 12, "raman_active": false, "kinetic_energy": "O 91%", "motion": "stretches V–O"}, {"frequency_cm-1": 955, "symmetry": "B1g", "relative_intensity": null, "raman_active": true, "kinetic_energy": "O 73%, V 27%", "motion": "stretches V–O"}, {"frequency_cm-1": 957, "symmetry": "Ag", "relative_intensity": null, "raman_active": true, "kinetic_energy": "O 77%, V 23%", "motion": "stretches V–O"}, {"frequency_cm-1": 977, "symmetry": "B3u (∥ a)", "relative_intensity": 0, "raman_active": false, "kinetic_energy": "O 77%, V 23%", "motion": "stretches V–O"}]}, "ground_state": {"method": "r²SCAN", "program": "dft", "energy_above_hull_meV_per_atom": 2, "magnetic_order": "none"}, "notes_on_the_results": {"notes": ["The Born charges, as means over directions and each element's atoms, are 1.92 for Tl, 3.96 for V and −1.96 for O. A line's dipole needn't follow from the mean Born charges, since their principal values run from 1.49 to 2.22 for Tl and from −5.01 to −0.85 for O.", "The polar mode at 27 cm⁻¹ is so soft that a small error in the forces would move it far."]}, "run_times": {"this_property": ["r²SCAN DFPT Γ-point phonons, permittivity and Born charges with their ground state (20 atoms, 24 k-points, further k-points of its own for the field's response): 52 s on 16 vCPUs (AMD EPYC).", "r²SCAN DFPT Γ-point phonons with their ground state (20 atoms, 120 k-points): 98 s on 16 vCPUs (AMD EPYC).", "Together these used 40 vCPU-minutes."]}}